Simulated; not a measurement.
{"formula": "NaInTe2", "space_group": "I4/mcm", "property": "relaxed structure and ground state", "method": {"name": "MS2", "program": "VASP 6.6.1", "in_general": "The crystal is relaxed with density functional theory in VASP, a plane-wave PAW code, using MS2, a meta-GGA functional, with spin. DFT starts from a learned potential's guess (PET-MAD or PET-OMat) where that lies near the starting structure, and from the starting structure too where the guess goes far. A few collinear magnetic orders are tried wherever a moment survives, and the relaxation keeps the starting symmetry unless such an order lowers it. All this is at 0 K, for perfectly ordered crystals, without zero-point energy, spin–orbit coupling, a Hubbard U or long-range dispersion forces. VASP gives the energies, forces and stresses, and our own optimiser moves the atoms and the cell, with the stress corrected for the finite cutoff. In our tests, runs on one structure settled in states up to 0.17 eV per atom apart, and volumes were up to 8% too small.", "caveats": ["Spin–orbit coupling, which is left out, may narrow this gap. In our tests on 257 tellurides, pooled over methods from PBE and r²SCAN to hybrids and G₀W₀, it took 0.2 eV off the gap in the median, and up to 0.6."]}, "structure": {"cell": {"a": 8.267, "c": 7.138}, "sites": [["Na", "4a", 0, 0, 0.25], ["In", "4b", 0, 0.5, 0.25], ["Te", "8h", 0.1867, 0.6867, 0]], "relaxed_in": "MS2", "starting_structure": "a measured one from the Crystallography Open Database", "before_relaxation": {"space_group": "I4/mcm", "cell": {"a": 8.33, "c": 7.27}, "sites": [["Na", "4a", 0, 0, 0.25], ["In", "4b", 0, 0.5, 0.25], ["Te", "8h", 0.18, 0.68, 0]]}}, "values": {"volume_Å3_per_atom": 30.49, "density_g_per_cm3": 5.35, "formation_energy_eV_per_atom": -0.616, "band_gap_eV": 0.92, "least_direct_gap_eV": 1.13, "magnetic_order": "none"}, "measured": ["Measured at an unlisted temperature: a = 8.330 Å and c = 7.270 Å (Zeitschrift für Naturforschung B 27, 1308, 1972; COD 7222839). The relaxed volume is 3.3% smaller. In the measured cell, the relaxed fractional coordinates put every atom within 0.08 Å of its measured place."], "notes_on_the_results": {"notes": ["Relaxed NaInTe₂: space group I4/mcm, 8 atoms in the primitive cell, 30.49 Å³ per atom, 5.35 g/cm³", "Neighbours: Na has 8 Te at 3.50 Å. In has 4 Te at 2.82 Å [InTe₄ tetrahedron, angles 101 to 114°]. Te has 2 In at 2.82 Å (79° apart) and 4 Na at 3.50 Å. The shortest Na–Na distance is 3.57 Å and In–In 3.57 Å.", "Formation energy: −0.616 eV per atom, from bcc Na (space group Im-3m), tetragonal In (space group I4/mmm) and trigonal Te (space group P3_121).", "Magnetism: no moments survive from a start with parallel spins.", "Band gap (MS2): 0.92 eV, indirect, from a point near k = (0.2, 0.2, 0) to the zone-boundary point k = (1, 0, 0). The least direct gap is 1.13 eV, at the zone-boundary point k = (1, 0, 0). Spin–orbit coupling, which is left out, may narrow this gap. In our tests on 257 tellurides, pooled over methods from PBE and r²SCAN to hybrids and G₀W₀, it took 0.2 eV off the gap in the median, and up to 0.6. Here k is in the reciprocal axes of the conventional cell."]}, "run_times": {"this_calculation": ["VASP, MS2 single point (8 atoms, 3×3×3 k-mesh, spin-polarised, light settings): 4.7 min on 4 vCPUs (AMD EPYC).", "The learned potential PET-OMat, finite-difference Hessian to precondition DFT's relaxation, 2 runs (8 atoms): 7 to 8 s each on 4 vCPUs (Intel Xeon).", "VASP, MS2 relaxation, 2 runs (8 atoms): 4.7 min (3×3×3 k-mesh, 4 steps) and 5.8 min (5×5×5 k-mesh, 3 steps) on 16 vCPUs (AMD EPYC).", "VASP, MS2 single point with band energies (8 atoms, 45 k-points, bands at 47 k-points): 2.9 min on 16 vCPUs (AMD EPYC).", "Together these used 3.9 vCPU-hours."]}}